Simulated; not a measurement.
{"formula": "CaCd2O3", "space_group": "P-3m1", "property": "refractive index and optical absorption", "method": {"name": "r²SCAN by independent particles, moved to HSE06's gap, without excitons, local fields, phonons or spin–orbit coupling", "program": "dft", "known_error": "In our tests on 54 crystals with direct gaps over 1.2 eV, it missed the refractive index measured below the gap by 3% on average, while Abbe numbers were about a quarter too high, and absorption near the edge was often only half the measured."}, "notes": ["The onsets share the error of HSE06's gap. In our tests on 31 oxides and halides of Zn, Cd, Ga, In, Ge, Sn or Sb, HSE06's gap was nearly always narrower than the measured one, by 0.55 eV on average.", "The remaining notes are on the crystal's structure and ground state.", "The gap of an oxide of Zn, Cd, In or tetravalent Sn in r²SCAN is often half the real one."], "caution": "The crystal's structure or ground state is in some doubt; see the notes after the results.", "structure": {"cell": {"a": 3.365, "c": 8.087}, "sites": [["Ca", "1a", 0, 0, 0], ["Cd", "2d", "1/3", "2/3", 0.334], ["O", "1b", 0, 0, 0.5], ["O", "2d", "1/3", "2/3", 0.8348]], "relaxed_in": "r²SCAN", "starting_structure": "a calculated one from the Open Quantum Materials Database"}, "values": {"refractive_index_at_long_wavelengths": 2.09, "electronic_permittivity": 4.37, "refractive_index_at_589_nm": 2.18, "refractive_index_at_589_nm_by_polarisation": {"across c": 2.19, "along c": 2.16}, "birefringence_at_long_wavelengths": 0.021, "birefringence_at_589_nm": 0.028, "abbe_number": null, "onset_of_direct_absorption_at_1_per_μm_eV": 3.17, "onset_above_band_gap_eV": 0.84, "onset_of_direct_absorption_at_10_per_μm_eV": 3.4, "direct_absorption_at_589_nm_per_μm": 0, "efficiency_of_an_ideal_solar_cell_0.5_μm_thick_by_direct_absorption_percent": 4.6}, "ground_state": {"method": "r²SCAN", "program": "dft", "energy_above_hull_meV_per_atom": 5, "magnetic_order": "none"}, "notes_on_the_results": {"notes": ["Every transition is moved up by 0.83 eV, which makes the least direct gap 2.33 eV, as in HSE06. That is also its band gap.", "The transition across r²SCAN's least direct gap, at Γ, is weak: its Kane energy 2|p|²/m is 0.09 eV, as a mean over polarisations (0.14 across c and 0.00 along c). That is summed over the 2 transitions within about 0.03 eV of the lowest. The first transition at that point whose mean Kane energy is 1 eV or more lies 0.86 eV higher.", "Direct absorption that is under 1 per μm, but can still matter in a thick piece, begins at the least direct gap of 2.33 eV.", "The polarisations' onsets lie close together: their spread, from where one reaches 1 per μm to where all do, is 0.01 eV.", "Up to 9 eV, the mean ε₂, smoothed by 0.1 eV, has peaks of 3.2 at 6.4 eV, 4.6 at 7.5 eV and 4.3 at 8.4 eV.", "The mean index rises by 0.0817 from 656 to 486 nm, for an Abbe number of 14.4, which doesn't count, since the crystal absorbs at or near those wavelengths.", "Sunlight (AM1.5G) offers 8.5 mA/cm² above the band gap of 2.33 eV, of which a film 500 nm thick on a mirror, with no reflection at its front, absorbs 2.5. With only the radiative loss of a perfect absorber with that gap, a film's efficiency would be 4.6%.", "The remaining notes are on the crystal's structure and ground state.", "The crystal lies 5 meV per atom above another structure of this formula, one from Alexandria in space group Immm."]}, "run_times": {"this_property": ["HSE06 single point with band energies (6 atoms, 243 k-points, bands at 6 k-points): 24 s on 16 vCPUs (Intel Xeon).", "r²SCAN single point with independent-particle optics (6 atoms, 243 k-points, 58 bands, k·p interpolation between the k-points): 37 s on 4 vCPUs (Intel Xeon).", "r²SCAN single point with independent-particle optics (6 atoms, 243 k-points, 1 k-point for the optics, 14 empty bands): 9 s on 4 vCPUs (Intel Xeon).", "Together these used 9.5 vCPU-minutes."]}}